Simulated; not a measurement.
{"formula": "ScGe2", "space_group": "Cmcm", "property": "optical response and colour of a metal", "method": {"name": "r²SCAN", "program": "dft", "known_error": "In our tests on 21 metals, its reflectance near 633 nm missed the measured one by 4 percentage points in the median, but by 19 to 28 in copper, TiN and AuAl₂, and in an earlier test by 38 in VN."}, "notes": ["The spectrum is that of independent particles, without local fields or spin–orbit coupling. The free electrons' damping isn't calculated, but taken as 0.1 eV. The transitions between bands are smeared by 0.1 eV, and their lifetimes, which would smooth peaks and dips, are left out.", "A reflectance is a flat surface's at normal incidence, and the colour is that of its mirror reflection in daylight. They and ε are means over polarisations. The film is free-standing and has that mean ε, and the sunlight is AM1.5G. The sphere is far smaller than the wavelength, and a value for a range is a mean over photon energy.", "The lowest plasmon is taken as the first energy at which ε₁ rises through zero with an ε₂ under 2, or under 5 if that zero is sharp. The strongest peak of energy loss can lie far higher. Over 8 eV ε₁ often grazes zero, so the plasmon can be many eV wide, and another zero could have counted. Its energy hasn't been tested against measurement."], "values": {"unscreened_plasma_energy_of_free_electrons_eV": 5.6, "least_unscreened_plasma_energy_over_polarisations_eV": 4.25, "polarisation_of_plasmon_and_onset": "along c", "lowest_plasmon_eV": 16.73, "interband_onset_eV": null, "reflectance_percent": {"450 nm": 52, "550 nm": 51, "633 nm": 58, "650 nm": 59}, "permittivity_at_633_nm": {"ε1": -4.2, "ε2": 18}, "interband_ε2": {"0.5 eV": 67, "0.75 eV": 45, "1 eV": 33, "1.25 eV": 25, "1.5 eV": 27, "2 eV": 17, "3 eV": 16, "5 eV": 11}, "plasmonic_quality_−ε1/ε2_at_633_nm": 0.24, "colour_CIELAB": {"L*": 78, "a*": 4, "b*": 1, "C*": 4}, "sunlight_absorbed_by_an_opaque_piece_percent": 37, "daylight_through_a_10_nm_film_percent": 26, "width_of_hyperbolic_range_eV": 0.0, "absorption_of_a_small_sphere_in_water_um2_per_um3": {"400 to 700 nm": 15, "700 to 1350 nm": 4.7}, "mean_interband_ε2_from_800_to_2500_nm": 37}, "structure": {"cell": {"a": 3.862, "b": 15.096, "c": 3.786}, "sites": [["Sc", "4c", 0, 0.103, 0.25], ["Ge", "4c", 0, 0.4444, 0.25], ["Ge", "4c", 0, 0.7482, 0.25]], "relaxed_in": "r²SCAN", "starting_structure": "a calculated one from the Materials Project"}, "ground_state": {"method": "r²SCAN", "program": "dft", "energy_above_hull_meV_per_atom": 21, "magnetic_order": "none"}, "notes_on_the_results": {"notes": ["The free electrons' plasma energy is 5.60 eV (5.7 along a, 4.3 along b and 6.6 along c). The plasmon is given for light polarised along c, where the crystal conducts best. That polarisation's ε₁ first rises through zero at 2.31 eV, but with an ε₂ of 15 that is too damped to count as a plasmon. The lowest zero that is sharp, or has little loss, is the plasmon at 16.73 eV.", "For light polarised along c, the ε₂ of the transitions between bands is already over 1 at 0.3 eV, the lowest energy that is looked at, so no onset is given. A clear window, in which it stays under 1 just above the plasmon, is looked for only where the plasmon lies under 5 eV.", "At 633 nm, by axis, ε is −7.3 + 16i along a, 2.7 + 20i along b and −8.0 + 17i along c. Depending on the polarisation, it reflects 61% along a, 51% along b and 62% along c, a contrast of 11 points.", "The absorption of a small sphere of it in water has no strong, clear peak between 0.5 and 5 eV, but rises to 48 μm² per μm³ by 5 eV. The sphere's plasmon needs ε₁ near −3.5 and a small ε₂.", "From 1.78 eV to 2.58 eV, ε₁ is negative for one polarisation and positive for another, and that is the widest of several such stretches. But to count as hyperbolic it has to be larger in size than ε₂ in both, and no such range is 0.05 eV wide. Within that stretch it comes nearest at 2.20 eV, where ε is −3.0 + 15i along a, 3.9 + 20i along b and −2.6 + 14i along c.", "The remaining notes are on the crystal's structure and ground state.", "An estimate puts this formula's other structure higher. It rests on a stored DFT result in the DFT code's r²SCAN."]}, "run_times": {"this_property": ["r²SCAN single point with independent-particle optics (6 atoms, 512 k-points, 43 empty bands): 12 min on 4 vCPUs (AMD EPYC)."]}}